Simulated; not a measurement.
{"material": "amorphous Ta₂O₅", "nominal_atomic_percent": {"O": 71.43, "Ta": 28.57}, "how_its_cells_were_made": "The learned potential PET-MAD-S 1.6 cooled 6 melts of about 98 atoms (starting temperature 3800 to 4500 K) at 83 to 98 K/ps, with its pressure corrected to DFT's, to 45% of their starting temperature, and then to 300 K in a few ps. VASP, in r²SCAN+rVV10 without spin, then relaxed each glass's atoms and volume at 0 K. Springs kept the hot anions from pairing. So fast a quench leaves more disorder than a real glass has, and the composition may really crystallise or unmix.", "cell": "Number 6 of 6. One cell's values scatter about the glass's.", "atoms_in_the_cell": {"O": 70, "Ta": 28}, "structure": {"method": "A learned potential's quench, last relaxed in r²SCAN+rVV10 by our DFT code.", "cubic_cell_side_angstrom": 11.042, "positions_angstrom": {"O": [[8.66, 4.33, 7.76], [2.9, 7.93, 2.53], [9.56, 6.2, 4.29], [9.19, 1.15, 10.94], [8.91, 6.94, 7.17], [2.93, 5.05, 2.36], [4.59, 10.55, 7.75], [1.49, 8.31, 7.6], [6.45, 9.62, 6.22], [8.2, 1.99, 6.48], [7.88, 10.76, 8.61], [0.59, 9.57, 3.58], [3.28, 6.09, 7.89], [5.43, 4.86, 1.98], [0.81, 5.0, 0.92], [10.45, 8.55, 5.62], [9.44, 8.67, 3.23], [6.94, 8.83, 3.58], [10.27, 3.57, 2.71], [0.6, 6.26, 6.42], [9.78, 4.01, 10.78], [1.56, 3.11, 4.37], [10.9, 6.34, 9.1], [10.08, 9.12, 8.58], [0.64, 1.83, 6.79], [3.22, 5.37, 5.16], [9.08, 9.63, 0.26], [3.73, 8.39, 9.0], [8.92, 10.63, 5.96], [10.01, 3.69, 5.39], [6.38, 6.99, 6.02], [6.13, 3.97, 7.06], [5.03, 1.33, 2.5], [2.61, 2.64, 8.28], [6.53, 5.9, 8.55], [5.12, 6.8, 3.82], [9.96, 1.34, 8.44], [4.61, 4.64, 9.89], [3.86, 8.16, 6.29], [7.29, 2.42, 1.43], [4.88, 2.46, 8.99], [5.15, 3.57, 4.44], [7.4, 2.54, 9.41], [7.81, 2.74, 3.82], [2.32, 0.25, 8.22], [6.8, 10.58, 1.59], [1.94, 2.44, 1.9], [7.54, 4.65, 5.24], [7.17, 4.65, 10.72], [7.45, 7.6, 1.23], [3.41, 1.79, 5.96], [2.26, 10.34, 5.74], [10.97, 0.78, 4.51], [1.27, 2.68, 10.34], [0.11, 3.62, 8.41], [8.0, 5.18, 2.27], [1.84, 7.84, 4.74], [5.88, 1.47, 6.86], [0.37, 0.02, 9.92], [8.67, 11.04, 3.12], [0.24, 7.58, 2.01], [2.32, 7.2, 10.94], [0.91, 5.76, 3.46], [2.93, 10.29, 1.71], [2.28, 4.95, 9.9], [4.36, 9.58, 4.19], [2.53, 0.59, 3.65], [6.51, 0.93, 4.64], [5.19, 6.77, 10.98], [3.67, 1.8, 0.1]], "Ta": [[3.0, 9.48, 7.39], [3.22, 3.22, 9.97], [4.39, 5.14, 3.63], [4.05, 1.31, 7.62], [5.73, 8.44, 4.86], [9.56, 10.62, 9.73], [2.55, 9.55, 3.65], [1.64, 1.44, 5.19], [0.31, 4.74, 9.97], [2.46, 6.65, 6.28], [9.94, 10.28, 4.41], [6.58, 5.88, 0.98], [6.59, 2.8, 5.41], [8.9, 4.48, 3.75], [8.09, 9.22, 1.9], [9.77, 3.0, 7.05], [10.63, 7.63, 7.53], [1.82, 6.7, 1.66], [10.99, 7.44, 3.99], [6.95, 1.08, 2.77], [1.06, 3.93, 2.66], [8.37, 2.77, 10.99], [0.84, 1.53, 8.8], [7.35, 0.08, 6.87], [6.22, 4.01, 8.98], [3.31, 1.04, 1.85], [7.45, 5.8, 6.9], [3.69, 6.71, 9.74]]}}, "density": {"method": "The volume that VASP's r²SCAN+rVV10 gave after the learned potential's quench.", "known_error": "It was 4% from the measured density (root mean square) in 45 oxide glasses and dense films.", "g_per_cm3": 7.63}, "thermal_conductivity": {"method": "Calculated by the harmonic theory of Allen and Feldman, in r²SCAN+rVV10 without spin, by our plane-wave PAW DFT code. That relaxed the cell's atoms again at its volume, to 0.003 eV/Å, and found its force constants by perturbation theory, at 500 eV and Γ. They were interpolated to 4×4×4 wavevectors, with the long-ranged forces of the Born charges. A mode's diffusivity sums its couplings to the others by the heat flux, and we gave that sum's delta function a Gaussian's standard deviation of 1.2 meV, which is four spacings of the lower half of the modes. The modes have Bose–Einstein statistics, and the structure is frozen at every temperature. Anharmonicity, the long free paths of sound waves, any electrons' heat and a film's interfaces are left out.", "known_error": "It usually reads low, and it failed its check on films. For about 55 bulk oxide glasses at room temperature, it gave a median 0.8 of the measured value, and 0.65 to 1.1 for eight in ten. About a quarter of those were measured as diffusivities, which we multiplied by our own heat capacities. For 19 oxide and nitride films the median was 0.8 too, but that range was 0.5 to 1.6, and it predicted the changes between one laboratory's films no better than assuming none. In–Zn and In–Ga–Zn oxides read 0.45 to 0.75, and no oxide of Hf or Zr could be checked. Other temperatures are nearly unchecked, and the cold values can be much lower still, as Si₃N₄'s was at 100 K.", "at_300_k_w_per_m_k": 0.713, "along_x_y_and_z_at_300_k_w_per_m_k": [0.761, 0.701, 0.677], "by_temperature_w_per_m_k": {"100 K": 0.371, "150 K": 0.501, "200 K": 0.594, "250 K": 0.663, "300 K": 0.713, "400 K": 0.779, "500 K": 0.817, "600 K": 0.841}}, "dielectric_response": {"method": "Perturbation theory in r²SCAN+rVV10 by our DFT code, on a shifted 2×2×2 mesh, with the ions' part from the harmonic modes at Γ. One soft mode can dominate that part in a cell.", "known_error": "These weren't themselves checked against measurements. In 356 oxide cells both constants were a median 2% above those of a method in VASP, whose static constant erred by about 25% against measured oxides. That one was 1.6 to 1.8 times too high for five of nine films with much La or Zr, and only 0.4 to 0.6 of the four highest measured constants, those of Nb₂O₅, SrTa₂O₆, LaLuO₃ and a bismuth borate.", "electronic_dielectric_constant": 4.42, "static_dielectric_constant": 25.0, "mean_born_charges_e": {"O": -2.55, "Ta": 6.38}}, "run_times": ["r²SCAN+rVV10 relaxation, perturbation theory with a field and Allen–Feldman sums in our DFT code (98 atoms): 699 s on 16 vCPUs (AMD EPYC)."]}